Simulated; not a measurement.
{"reaction": "Ge(NMe2)(OH)3 → Ge(NMe2)(OH)2 + OH", "what": "Loss of OH from (dimethylamino)trihydroxygermane as a radical, in the gas", "ligands": {"NMe2": "dimethylamido", "OH": "hydroxo"}, "about": "Each species is calculated as one uncharged molecule in vacuum, in its lowest form found, whatever its form in a real solid, liquid or vapour. Molecules are chosen to fill series, and some have never been made.", "series": ["Loss of OH from M(NMe2)(OH)3 as a radical, in the gas", "Loss of X from Ge(NMe2)X3 as a radical, in the gas", "Loss of OH from Ge(OH)3Z as a radical, in the gas", "Loss of OH from Ge(OH)ₙ(NMe2)₄₋ₙ as a radical, in the gas"], "method": {"program": "The DFT code, in Gaussian basis sets, with all electrons and scalar relativity (X2C).", "structures": "Shapes, conformers and spins were searched with the learned potential OrbMol-v2. The lowest few of each spin were then relaxed in PBE0-D3(BJ), which also gave the harmonic vibrations. That used x2c-TZVPPall on C and H, and the energies' basis on other atoms.", "energies": "Single points on those structures, each with a search for lower electronic states, in x2c-TZVPPall (quadruple zeta from K on) with added diffuse functions, and with no counterpoise correction. Open shells are unrestricted, and so is a singlet where that lowers it. Each species has the spin that is lowest in ωB97M-V, which is the main method. ωB97M(2) is a double hybrid.", "CCSD(T)": "On restricted Hartree–Fock orbitals, in x2c-TZVPPall, plus MP2's change on going to x2c-QZVPPall with added diffuse functions. Hf to Hg instead have cc-pwCVTZ-PP and cc-pwCVQZ-PP, with core potentials. The valence is correlated, with any shells just under it, and the rest is frozen. It isn't extrapolated to a complete basis.", "thermal_terms": "An ideal gas at 1 bar, of rigid rotors with PBE0-D3(BJ)'s unscaled harmonic vibrations. The entropy of modes under about 100 cm⁻¹ is damped by Grimme's formula. Only one conformer counts, so entropies and free energies of floppy molecules are rough. All the methods share these terms, and the spin–orbit shift.", "charges_and_bond_orders": "Intrinsic charges and spin populations come from the DFT code's own form of intrinsic atomic orbitals, and bond orders are Wiberg–Mayer indices in similar orbitals.", "spin_orbit_coupling": "Only degenerate radicals' first-order lowering is counted, from their PBE0 orbitals, or for a free atom from the DFT code's built-in PBE atom."}, "check_against_measurements": "This reaction counts as unchecked, as the check had too few cases like it. On 36 measured main-group bond enthalpies (nearly all to H, halogens or alkyls, and none of them to Ga or In), ωB97M-V is off by a mean of 10 kJ/mol (3.1%), and passes the marks that were set beforehand.", "check_of_the_search": "Of 139 random reactions that were searched again, with 2.5 times the effort and other random starts, 0 of 263 species and 2 of 32 saddles came out over 4 kJ/mol lower. The largest fall in a barrier was 41 kJ/mol (13%). The reaction enthalpies moved by a mean of 0.1 kJ/mol (0.04%). That leaves out 1 whose repeat hadn't ended.", "products_less_reactants": {"enthalpy_at_298_K_kJ_per_mol": {"ωB97M-V": 427.4, "PBE0-D3(BJ)": 411.3, "r²SCAN-D4": 402.0, "ωB97M(2)": 437.0, "CCSD(T)": 440.3}, "agreement": "The 5 values agree on its sign. They span 38 kJ/mol, or 9% of ωB97M-V's.", "its_parts_kJ_per_mol": {"ωB97M-V electronic energy": 440.3, "spin–orbit shift": -0.8, "PBE0-D3(BJ) zero-point energy": -17.5, "heating to 298 K": 5.4}, "PBE0-D3(BJ)_entropy_at_298_K_J_per_mol_K": 158, "ωB97M-V_Gibbs_energy_at_1_bar_kJ_per_mol": {"298 K": 380, "500 K": 348, "700 K": 316}, "D3(BJ)_dispersion's_part_of_PBE0's_value_kJ_per_mol": 4.5}, "the_broken_bond_in_PBE0-D3(BJ)": {"ligand": "OH", "distances_Å": {"Ge–O": 1.765}, "bond_order": 0.77, "relaxed_force_constant_N_per_m": 394, "ligand's_intrinsic_charge_e": -0.44, "ligand's_Bader_charge_e": -0.64, "electronic_energy_to_part_the_unrelaxed_fragments_kJ_per_mol": 437, "their_relaxation_afterwards_kJ_per_mol": {"the rest": -14, "the ligand": 0}}, "ceilings_on_the_rate": {"method": "A rough ceiling, as no path was searched: the equilibrium constant, times the rate at which the two products would rejoin if every collision of hard spheres 5 Å across did so, and at most kT/h. A barrier to rejoining, a change of spin or the need to line up makes the real rate lower, perhaps by powers of ten. It's the forward rate alone, in the high-pressure limit, so a small molecule at a reactor's pressure can be far slower, and a surface far faster. The rates aren't checked against measurements, and an error of 10 kJ/mol changes one 8-fold at 300 °C. The methods share their entropies, whose error can be tenfold too, and isn't in the spread.", "200 °C": {"log10_of_the_rate_per_s": {"ωB97M-V": -28.9, "PBE0-D3(BJ)": -27.1, "r²SCAN-D4": -26.1, "ωB97M(2)": -30.0, "CCSD(T)": -30.3}, "spread_across_methods_in_powers_of_ten": 4.2, "in_ωB97M-V": {"set_by": "the products' parting", "ΔH_kJ_per_mol": 428, "log10_of_the_prefactor_of_exp(−ΔH/RT)_per_s": 18.3}}, "300 °C": {"log10_of_the_rate_per_s": {"ωB97M-V": -20.7, "PBE0-D3(BJ)": -19.2, "r²SCAN-D4": -18.4, "ωB97M(2)": -21.6, "CCSD(T)": -21.9}, "spread_across_methods_in_powers_of_ten": 3.5, "in_ωB97M-V": {"set_by": "the products' parting", "ΔH_kJ_per_mol": 427, "log10_of_the_prefactor_of_exp(−ΔH/RT)_per_s": 18.2}}, "400 °C": {"log10_of_the_rate_per_s": {"ωB97M-V": -15.0, "PBE0-D3(BJ)": -13.7, "r²SCAN-D4": -13.0, "ωB97M(2)": -15.7, "CCSD(T)": -16.0}, "spread_across_methods_in_powers_of_ten": 3.0, "in_ωB97M-V": {"set_by": "the products' parting", "ΔH_kJ_per_mol": 427, "log10_of_the_prefactor_of_exp(−ΔH/RT)_per_s": 18.1}}}, "species": [{"species": "Ge(NMe2)(OH)3", "name": "(dimethylamino)trihydroxygermane", "formula": "C2H9GeNO3", "spin": "singlet", "starts_relaxed": {"by the learned potential": 32, "by DFT, until clearly higher": 2}, "in_PBE0-D3(BJ)": {"bonds_to_the_centre": [{"ligand": "NMe2", "count": 1, "distances_Å": {"Ge–N": 1.796}, "bond_order": 0.86, "relaxed_force_constant_N_per_m": 360, "ligand's_intrinsic_charge_e": -0.3}, {"ligand": "OH", "count": 3, "distances_Å": {"Ge–O": 1.765}, "bond_order": 0.77, "relaxed_force_constant_N_per_m": 394, "ligand's_intrinsic_charge_e": -0.44}], "angles_degrees": {"N–Ge–O": [105, 110, 118], "O–Ge–O": [102, 108, 114]}, "centre's_charge_e": {"intrinsic": 1.6, "Bader": 2.42}, "dipole_moment_D": 0.94, "highest_filled_level_eV": -6.65, "orbital_gap_eV": 6.06, "zero_point_energy_kJ_per_mol": 326.1, "entropy_at_298_K_J_per_mol_K": 426, "strongest_harmonic_infrared_bands_[cm⁻¹,km/mol]": [[710, 198], [735, 128], [943, 138], [2987, 161], [3908, 154]], "atoms_Å": "Ge 0.000 0.000 0.000; C 1.447 -1.619 -1.744; N 0.136 -1.118 -1.399; C -0.750 -0.968 -2.532; H 1.970 -0.974 -2.464; H 2.069 -1.710 -0.853; H 1.359 -2.615 -2.192; H -1.714 -0.579 -2.209; H -0.917 -1.944 -3.000; H -0.341 -0.296 -3.300; O 0.805 1.566 -0.113; H 1.488 1.650 0.556; O 0.771 -0.711 1.419; H 0.435 -1.585 1.622; O -1.721 0.296 0.193; H -1.881 1.155 0.587"}}, {"species": "Ge(NMe2)(OH)2", "name": "(dimethylamido)dihydroxogermanium", "formula": "C2H8GeNO2", "spin": "doublet", "⟨S²⟩_in_ωB97M-V": 0.757, "starts_relaxed": {"by the learned potential": 32, "by DFT, until clearly higher": 2}, "in_PBE0-D3(BJ)": {"bonds_to_the_centre": [{"ligand": "NMe2", "count": 1, "distances_Å": {"Ge–N": 1.829}, "bond_order": 0.99, "relaxed_force_constant_N_per_m": 286, "ligand's_intrinsic_charge_e": -0.18}, {"ligand": "OH", "count": 2, "distances_Å": {"Ge–O": 1.794}, "bond_order": 0.82, "relaxed_force_constant_N_per_m": 313, "ligand's_intrinsic_charge_e": -0.43}], "angles_degrees": {"N–Ge–O": [101, 102], "O–Ge–O": [110]}, "centre's_charge_e": {"intrinsic": 1.03, "Bader": 1.63}, "centre's_intrinsic_spin_population": 0.51, "dipole_moment_D": 2.06, "highest_filled_level_eV": -5.85, "orbital_gap_eV": 2.93, "zero_point_energy_kJ_per_mol": 286.0, "entropy_at_298_K_J_per_mol_K": 401, "strongest_harmonic_infrared_bands_[cm⁻¹,km/mol]": [[644, 106], [660, 141], [879, 124], [2991, 197], [3911, 199]], "atoms_Å": "Ge 0.000 0.000 0.000; C -2.256 0.909 -1.454; N -1.738 0.548 -0.159; C -2.731 0.049 0.759; H -2.775 0.077 -1.950; H -2.978 1.726 -1.341; H -1.450 1.259 -2.098; H -2.266 -0.220 1.707; H -3.271 -0.823 0.365; H -3.470 0.833 0.955; O 0.862 1.265 -0.937; H 1.716 0.962 -1.248; O 0.285 0.221 1.758; H 1.001 -0.331 2.077"}}, {"species": "OH", "name": "hydroxyl radical", "formula": "HO", "smiles": "[OH]", "spin": "doublet", "⟨S²⟩_in_ωB97M-V": 0.753}], "run_times": ["search over shapes, conformers and spins, with the learned potential OrbMol-v2, 3 runs (2 to 16 atoms): 14 to 120 s each on 4 vCPUs (AMD EPYC, Intel Xeon).", "PBE0-D3(BJ) relaxations and vibrations, in the DFT code, 2 runs (14 to 16 atoms): 193 to 252 s each on 8 vCPUs (AMD EPYC).", "single points in four functionals, with PBE0's charges and bond orders, in the DFT code, 2 runs (14 to 16 atoms): 90 to 97 s each on 8 vCPUs (AMD EPYC).", "PBE0-D3(BJ) relaxations and vibrations, in the DFT code (2 atoms): 5 s on 4 vCPUs (AMD EPYC).", "single points in four functionals, with PBE0's charges and bond orders, in the DFT code (2 atoms): 8 s on 4 vCPUs (AMD EPYC).", "CCSD(T) in a triple-zeta basis, and MP2 in a quadruple-zeta one, in the DFT code, 2 runs (14 to 16 atoms): 230 to 591 s each on 16 vCPUs (AMD EPYC).", "CCSD(T) in a triple-zeta basis, and MP2 in a quadruple-zeta one, in the DFT code (2 atoms): 3 s on 4 vCPUs (AMD EPYC).", "PBE0-D3(BJ) single points of the two unrelaxed fragments, in the DFT code (14 atoms): 10 s on 4 vCPUs (AMD EPYC)."]}